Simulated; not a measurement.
{"material": "amorphous Si₃N₄", "defect": "interstitial F", "method": "These results are calculated by density functional theory, in the hybrid HSE06 unless a key names another functional. The film is modelled by 6 periodic cells, with no surface, which were chosen from 32 for a low energy, a wide gap and few dangling bonds. First learned NEP potentials quenched them from the melt at about 20 K/ps and a chosen density, with springs against gas molecules, and the learned PET-MAD-S 1.6 annealed those. r²SCAN then aged each by keeping whichever of over 100 local disturbances lowered it, and r²SCAN+rVV10 relaxed it to zero stress. Plain r²SCAN then relaxed its atoms once more. Each site is a random hollow of a cell. The film only relaxes about the defect, and isn't melted or annealed with it, so an impurity that was there during growth may be bonded otherwise. The search can move the defect by a bond or more, and to another place at each charge. Our plane-wave PAW DFT code relaxed each charge at fixed volume and spin, first in r²SCAN (500 eV) from distorted starts and from the neighbouring charges' structures, and then in HSE06 (450 eV) from the best of those, at Γ. Spin–orbit coupling and zero-point motion are left out. Charged cells have Kumagai and Oba's correction, and vertical levels that of Gake et al., both in our own code, with the film's dielectric constants from perturbation theory in r²SCAN, at Γ in one to three of its cells.", "known_error": "In our tests, mostly on vacancies, H and main-group guests in oxides and nitrides, a site's thermodynamic level in HSE06 moved by 0.05 eV in VASP at the same structures (root mean square), by 0.2 in a cell four times as large, and by 0.2 with 60% more starts, which moved a mean of six sites by 0.1. Most hardly moved, and a few by 1 eV or more. Those starts moved HSE06's vertical levels by 0.4 eV, and formation energies in both HSE06 and r²SCAN by 0.2, apart from two sites in Si₃N₄. Where we compared them, HSE06's gaps of such cells lay from about 1.5 eV under measured ones (SiO₂ and AlN) to about 1 over (Nb₂O₅), so whether a level near an edge is in a real film's gap isn't settled.", "check_against_measurements": "We found no measured level of an identified defect in an amorphous nitride. In HSE06, eleven vertical levels in amorphous oxides were 0.9 eV from measured absorption, photoemission and detrapping energies (root mean square), which misses our bar of 0.6, though an absorption also has the attraction that these leave out. The error in a change was 1.2 eV, against 2.1 for predicting none. HSE06's thermodynamic levels in two silicate glasses failed against redox potentials in melts: under 80% of pairs were in order, and changes were worse than predicting none. A melt compensates each charge and these cells don't, and the errors follow the defect's charge, by about 1 eV for each unit.", "definitions": "A level is the Fermi level at which two relaxed charges are equal in energy, whatever barrier lies between them. A vertical level keeps the atoms of its first charge, and has no attraction between electron and hole. Each method's edges are its own highest filled and lowest empty levels of the same cell with nothing added. They can be tail states, and they and the film's own traps can lie on the miscoordinated atoms that a fast quench leaves. U is the level at which a charge gains an electron less that at which it loses one. It is given only at sites where every carrier is on or beside the defect, so its mean needn't be the difference of the mean levels. A carrier counts as spread if under about half of it lies in a sphere of 15 atoms' volume. So small a cell can't hold a shallow, hydrogen-like state. A state with no unpaired electron is spin-restricted. Each method has its own state of each charge, which is the lowest that it found, except that one with a spread carrier has to be 0.7 eV lower to count, and one with a carrier trapped elsewhere 0.5 eV. Charges that weren't tried can be lower, as the film itself can trap further carriers. A bond is any contact within 0.45 Å of the covalent radii's sum that no third atom bridges at over 80°. Formation energies have the Fermi level at the method's own valence edge, and exchange atoms with F₂ molecules. They leave out what the glass itself gained, where undoing the defect shows a gain.", "charges_tried": ["0", "−1"], "sites": 6, "levels": [{"charges": "0/−1", "above_valence_edge_in_hse06_ev": {"mean": 0.6, "standard_deviation": 0.19, "sites": 6}, "below_conduction_edge_in_hse06_ev": {"mean": 3.61, "standard_deviation": 0.22, "sites": 6}, "above_valence_edge_by_site_in_hse06_ev": [0.96, 0.44, 0.55, 0.58, 0.57, 0.5], "above_valence_edge_where_all_carriers_are_on_or_beside_the_defect_in_hse06_ev": {"mean": 0.5, "standard_deviation": 0.08, "sites": 2}, "above_valence_edge_in_r2scan_ev": {"mean": 0.09, "standard_deviation": 0.18, "sites": 6}, "notes_on_hse06": ["At 4 of the 6 sites a carrier lies mainly on the film's atoms beyond the defect's first neighbours at charge 0, in a trap that the film has anyway or that the defect made.", "At 2 of the 6 sites the spin changes on the atoms beside the F, and hardly on the F itself."]}], "vertical_levels": [{"from_charge": "0", "to_charge": "−1", "above_valence_edge_in_hse06_ev": {"mean": 1.92, "standard_deviation": 0.08, "sites": 2}, "below_conduction_edge_in_hse06_ev": {"mean": 2.42, "standard_deviation": 0.13, "sites": 2}, "above_valence_edge_by_site_in_hse06_ev": [null, 1.97, 1.86, null, null, null], "notes_on_hse06": ["At 4 of the 6 sites there is no value, as a carrier lay away from the defect, the orbital nearest the gap wasn't the defect's, the changed state wasn't found on it, or a calculation failed. The mean leaves such sites out."]}], "states_in_hse06": [{"charge": "0", "sites_by_where_its_carriers_lie": {"some trapped elsewhere in the film": 4, "on or beside the defect": 2}, "sites_where_it_is_the_lowest_of_the_charges_tried_somewhere_in_the_gap": 6, "sites_by_unpaired_electrons": {"1": 6}, "sites_by_element_with_most_spin": {"N": 6}, "the_guests_spin_and_bonds_are_of": "the 2 of these sites with no carrier elsewhere", "spin_on_the_added_F_where_the_state_has_unpaired_electrons": {"mean": 0.06, "standard_deviation": 0.06, "sites": 2}, "bonds_of_the_added_F": {"Si": {"mean_number": 1.0, "mean_length_angstrom": 1.65}}, "formation_energy_in_hse06_ev": {"mean": -1.29, "standard_deviation": 0.85, "sites": 6}, "formation_energy_in_r2scan_ev": {"mean": -1.63, "standard_deviation": 0.87, "sites": 6}}, {"charge": "−1", "sites_where_it_is_the_lowest_of_the_charges_tried_somewhere_in_the_gap": 6, "sites_by_unpaired_electrons": {"0": 6}, "bonds_of_the_added_F": {"Si": {"mean_number": 1.0, "mean_length_angstrom": 1.67}}, "formation_energy_in_hse06_ev": {"mean": -0.69, "standard_deviation": 0.87, "sites": 6}, "formation_energy_in_r2scan_ev": {"mean": -1.53, "standard_deviation": 0.88, "sites": 6}}], "film": {"cells": 6, "atoms_in_a_cell": {"N": 64, "Si": 48}, "atoms_of_all_its_cells_by_number_of_bonds_in_r2scan": {"N": {"2": 9, "3": 355, "4": 20}, "Si": {"4": 277, "5": 11}}, "density_in_r2scan_rvv10_g_per_cm3": 3.07, "static_dielectric_constant_in_r2scan": 8.51, "electronic_dielectric_constant_in_r2scan": 4.21, "gap_in_hse06_ev": 4.21, "gap_in_r2scan_ev": 3.29, "cells_found_to_trap_one_hole_stably_with_nothing_added_in_hse06": "6 of 6", "level_of_that_hole_above_valence_edge_in_hse06_ev": {"mean": 0.37, "standard_deviation": 0.08, "sites": 6}, "cells_found_to_trap_one_electron_stably_with_nothing_added_in_hse06": "6 of 6", "level_of_that_electron_above_valence_edge_in_hse06_ev": {"mean": 3.05, "standard_deviation": 0.23, "sites": 6}}, "run_times": ["a batch of r²SCAN relaxations in our DFT code, 46 runs (112 to 113 atoms): 10 to 715 s each on 16 vCPUs (AMD EPYC).", "a batch of HSE06 relaxations in our DFT code, 25 runs (2 to 113 atoms): 12 to 291 s each on 16 vCPUs (AMD EPYC).", "a batch of HSE06 single points in our DFT code, 2 runs (113 atoms): 27 to 33 s each on 16 vCPUs (AMD EPYC)."]}